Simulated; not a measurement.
{"formula": "Nb3Ru2Au", "space_group": "P4/mmm", "property": "electric field gradients and quadrupole couplings", "method": {"name": "r²SCAN", "program": "dft", "known_error": "These runs use's own PAW data, which differ from the ground state's."}, "notes": ["The gradients are for atoms at rest. Vzz is the tensor's principal value of largest size. A coupling is the size of eQVzz/h, for the isotope's tabulated quadrupole moment Q (Stone, IAEA, INDC(NDS)-0833, 2021). A site's number counts its element's sites in the structure's order.", "Spin–orbit coupling is left out, which can move the gradients at and beside Au. In our tests it moved some heavy elements' by next to nothing, and Bi's in Bi₂Se₃ by over half."], "caution": "Some of these results are doubtful; see the notes after them.", "structure": {"cell": {"a": 3.009, "c": 10.927}, "sites": [["Nb", "1a", 0, 0, 0], ["Nb", "2g", 0, 0, 0.3135], ["Ru", "2h", 0.5, 0.5, 0.1443], ["Au", "1d", 0.5, 0.5, 0.5]], "relaxed_in": "r²SCAN", "starting_structure": "a calculated one from the Alexandria database"}, "values": {"sites": {"Nb1": {"Vzz_1e21_V_per_m2": 1.53, "asymmetry": 0.0, "isotope": "93Nb", "quadrupole_coupling_size_MHz": 11.9, "highest_NQR_line_MHz": 1.98}, "Nb2": {"Vzz_1e21_V_per_m2": 3.12, "asymmetry": 0.0, "isotope": "93Nb", "quadrupole_coupling_size_MHz": 24.2, "highest_NQR_line_MHz": 4.03}, "Ru": {"Vzz_1e21_V_per_m2": 2.1, "asymmetry": 0.0, "isotope": "101Ru", "quadrupole_coupling_size_MHz": 23.3, "highest_NQR_line_MHz": 7.0}, "Au": {"Vzz_1e21_V_per_m2": -10.7, "asymmetry": 0.0, "Vzz_axis": "along c", "isotope": "197Au", "quadrupole_coupling_size_MHz": 142, "highest_NQR_line_MHz": 70.8}}}, "ground_state": {"method": "r²SCAN", "program": "dft", "energy_above_hull_meV_per_atom": 63, "magnetic_order": "none"}, "notes_on_the_results": {"notes": ["By Löwdin's projections in the DFT code, Au's d orbitals hold 9.55 electrons, and dxy + dx²−y² − (dxz + dyz)/2 − dz² is +0.06, with z along the axis of Vzz. These counts move charge from anions to cations, so they compare only between sites with like neighbours, and to about 0.03 electron. A positive imbalance makes Vzz more positive, but uneven p orbitals, which aren't counted, often outweigh it.", "The gradient at Au is less sure than the known error says. Those of linear gold(I) were 11 to 38% too small, and those of square-planar gold(III) up to 1.9 mm/s off, most of all where the measured one is near zero.", "At Nb1, Nb2 and Ru, a coarser mesh of k-points may change the gradient by up to a quarter, or by 0.04 × 10²¹ V/m² where it is small."]}, "run_times": {"this_property": ["r²SCAN single point with electric field gradients (6 atoms, 3,920 k-points): 97 s on 4 vCPUs (Intel Xeon).", "r²SCAN single point with electric field gradients on a coarser k-mesh as a check (6 atoms, 1,800 k-points): 38 s on 4 vCPUs (Intel Xeon).", "r²SCAN single point (6 atoms, 864 k-points): 11 s on 4 vCPUs (AMD EPYC).", "Together these used 9.7 vCPU-minutes."]}}